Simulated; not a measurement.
{"formula": "MnPd14Sb", "space_group": "P4/mmm", "property": "magnetic moments under pressure", "method": {"name": "r²SCAN, from cells of slightly less and more volume with the shape and atoms relaxed, at 0 K", "program": "dft", "known_error": "In our tests of r²SCAN on three strongly magnetic metals, the net moment's fall with pressure was within 12% of the measured one in two of them, but three times too small in YFe₂, and in 29 crystals whose d ln m/d ln V was 1 or more, another meta-GGA found no magnetic order in half, and typically differed by a factor of two in the rest."}, "notes": ["The values leave out spin–orbit coupling.", "The remaining notes are on the crystal's structure and ground state.", "r²SCAN can give a metal moments that are too large, or that the real one lacks, and can choose the wrong order."], "values": {"log_moment_slope_with_log_volume": 0.25, "hydrostatic_bulk_modulus_GPa": 174}, "structure": {"cell": {"a": 5.594, "c": 7.767}, "sites": [["Mn", "1a", 0, 0, 0], ["Pd", "1b", 0, 0, 0.5], ["Pd", "1d", 0.5, 0.5, 0.5], ["Pd", "2e", 0, 0.5, 0.5], ["Pd", "2f", 0, 0.5, 0], ["Pd", "8r", 0.2487, 0.2487, 0.2483], ["Sb", "1c", 0.5, 0.5, 0]], "relaxed_in": "r²SCAN", "starting_structure": "a calculated one from the Alexandria database"}, "ground_state": {"method": "r²SCAN", "program": "dft", "energy_above_hull_meV_per_atom": 11, "magnetic_order": "antiferromagnetic"}, "notes_on_the_results": {"notes": ["With 2% less and more volume (steps of 0.02 in ln V), and the shape and atoms relaxed, in the same magnetic order, the pressure changes by +3.67 and −3.29 GPa, which is a bulk modulus of 174 GPa. Each 1% of volume changes a by 0.36% and c by 0.28%.", "The integral of the spin density's size, which is 0.31 μB per atom, changes by −0.52% when squeezed and by +0.50% when stretched, so d ln m/d ln V is 0.25."]}, "run_times": {"this_property": ["r²SCAN relaxation in a fixed cell, 7 runs (32 atoms, 200 k-points, spin-polarised): from 88 s (1 step) to 3.5 min (3 steps) on 16 vCPUs (Intel Xeon), summing to 18 min."]}}